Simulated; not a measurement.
{"formula": "Ru2MnSi", "space_group": "Fm-3m", "property": "relaxed structure and formation energy", "method": {"name": "r²SCAN", "program": "dft", "known_error": "On magnetic metals in our tests, it missed measured formation enthalpies by 0.08 eV per atom and volumes by 2% on average."}, "notes": ["A learned potential took the relaxation's first steps, and DFT finished it. No distortion of lower symmetry was looked for, except any that an order of spins or orbitals brings, so the crystal may be unstable against one.", "The hull is built from a list of measured and predicted phases of these elements, in the same method. Most of those were relaxed by a learned potential and then loosely by DFT, which in a few left the potential's cell as it was.", "In our tests the cohesive energies of 22 transition metals missed by 0.4 eV per atom on average, and a compound carries its elements' errors in proportion.", "The states at the Fermi level are averaged over about 0.1 eV.", "The formation energy is relative to hcp Ru, antiferromagnetic δ-Mn (lower in r²SCAN than its usual form) and diamond Si.", "Our list of phases has no other structure of this formula, so none was compared.", "The relaxed crystal is itself among the listed phases, one from the Materials Project.", "r²SCAN can give a metal moments that are too large, or that the real one lacks, and can choose the wrong order."], "caution": "Some of these results are doubtful; see the notes after them.", "values": {"formation_energy_eV_per_atom": -0.57, "energy_above_hull_meV_per_atom": 0, "cohesive_energy_eV_per_atom": 5.69, "band_gap_eV": 0.0, "states_at_fermi_level_per_eV_per_atom": 0.49, "unenhanced_sommerfeld_coefficient_mJ_per_K2_per_mol_of_atoms": 1.15, "density_g_per_cm3": 9.3, "volume_Å3_per_atom": 12.72, "magnetic_order": "antiferromagnetic", "kind_of_order_is_decided_in_this_method": true, "net_moment_μB_per_formula_unit": 0.0, "dimensions_of_bonding": 3, "is_polar": false, "nearest_neighbours_Å": {"Ru–Mn": 2.55, "Ru–Si": 2.55}, "neighbours": {"Ru": "4 Mn at 2.55 Å, 4 Si at 2.55 Å and 6 Ru at 2.94 Å", "Mn": "8 Ru at 2.55 Å and 6 Si at 2.94 Å", "Si": "8 Ru at 2.55 Å and 6 Mn at 2.94 Å"}, "lowest_mixture_of_other_formulas": [{"formula": "MnRu6Si5", "space_group": "Cmmm", "share_of_atoms": 0.6, "formation_energy_eV_per_atom": -0.631, "structure_is_from": "Alexandria"}, {"formula": "MnRu", "space_group": "Pm-3m", "share_of_atoms": 0.4, "formation_energy_eV_per_atom": -0.122, "structure_is_by_analogy": true}], "energy_above_that_mixture_meV_per_atom": -143}, "structure": {"cell": {"a": 5.883}, "sites": [["Ru", "8c", 0.25, 0.25, 0.25], ["Mn", "4a", 0, 0, 0], ["Si", "4b", 0.5, 0.5, 0.5]], "relaxed_in": "r²SCAN", "before_relaxation": {"source": "a calculated one from the Materials Cloud three-dimensional crystals database, as copied in the data set Massive Atomic Diversity", "space_group": "Fm-3m", "cell": {"a": 5.844}, "sites": [["Ru", "8c", 0.25, 0.25, 0.25], ["Mn", "4a", 0, 0, 0], ["Si", "4b", 0.5, 0.5, 0.5]]}}, "notes_on_the_results": {"notes": ["In its magnetic order, a distortion shifts atoms by up to 0.01 Å, which is averaged out in the structure that is given."]}, "run_times": {"relaxation_and_ground_state": ["r²SCAN single point, 6 runs (spin-polarised): from 3 s (4 atoms, 6×6×6 k-mesh) to 39 s (8 atoms, 864 k-points) on 4 vCPUs (AMD EPYC), summing to 73 s.", "r²SCAN single point (16 atoms, 256 k-points, spin-polarised, light settings): 10 s on 16 vCPUs (Intel Xeon).", "r²SCAN relaxation (4 atoms, 9×9×9 k-mesh, spin-polarised, 4 steps): 8 s on 4 vCPUs (AMD EPYC).", "r²SCAN relaxation, 2 runs (spin-polarised): 8 s (4 atoms, 16×16×16 k-mesh, 3 steps) and 29 s (8 atoms, 392 k-points, 5 steps) on 16 vCPUs (AMD EPYC).", "r²SCAN single point with band energies (8 atoms, 864 k-points, bands at 213 k-points, spin-polarised): 11 s on 16 vCPUs (AMD EPYC).", "Together these used 21 vCPU-minutes."]}}